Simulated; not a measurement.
{"formula": "Zr3FeGe3", "space_group": "C2/m", "property": "magnetic ground state among collinear orders", "method": {"name": "r²SCAN", "program": "dft", "known_error": "On metals of V to Ni other than oxides and halides in our tests, it told rightly whether a magnet has a net moment or is an antiferromagnet in 82 of 96, made strong magnets' net moments 14% too large on average, and gave moments to 13 of 22 that have no magnetic order. Its competing phases and elements may have used any of our builds. Put on one zero, their energies agreed within 0.13 meV per atom in nine of ten, but about one magnetic run in fifty ended in another state."}, "notes": ["The moments are spins alone, and a site's is that within a sphere whose radius is about 0.4 of its atom's shortest bond.", "A label such as Zr1 counts that element's sites, in the structure's order.", "r²SCAN puts the magnetic metals Cr, Fe and Co too low in energy beside many of their compounds, so one that has been made can seem unstable, most of all where that element is among its competing phases.", "Plain r²SCAN's moments in the antiferromagnetic metals that we tested were about right where the measured ones are large, but 1 to 2 μB too high where those are about 2 μB or less. Plain r²SCAN also gives moments, small or large, to many metals that have no magnetic order."], "caution": "Some of these results are doubtful; see the notes after them.", "structure": {"cell": {"a": 10.155, "b": 3.925, "c": 13.271, "beta": 110.31}, "sites": [["Zr", "4i", 0.0265, 0, 0.3799], ["Zr", "4i", 0.1037, 0, 0.9199], ["Zr", "4i", 0.2431, 0, 0.2262], ["Fe", "4i", 0.2689, 0, 0.5945], ["Ge", "4i", 0.3647, 0, 0.4489], ["Ge", "4i", 0.3765, 0, 0.9257], ["Ge", "4i", 0.4699, 0, 0.7646]], "relaxed_in": "r²SCAN", "starting_structure": "a guess, made by putting other elements into a known structure and scaling its cell"}, "values": {"magnetic_order": "antiferromagnetic", "kind_of_order_is_decided_in_this_method": true, "net_moment_μB_per_formula_unit": 0.0, "site_moments_μB": {"Zr1": [0.06, -0.06], "Fe": [2.25, -2.25]}, "list_of_orders": [{"order": "spins opposed in half of the Fe–Fe pairs at 3.14 Å, all at 5.27 Å, all at 6.09 Å and none at 10.13 Å", "energy_meV_per_magnetic_atom": -6.6}, {"order": "the ground state's order (spins opposed in half of the Fe–Fe pairs at 3.14 Å, all at 5.27 Å, none at 6.09 Å and none at 10.13 Å)", "energy_meV_per_magnetic_atom": -3.4}, {"order": "spins opposed in half of the Fe–Fe pairs at 3.14 Å, none at 5.27 Å, all at 6.09 Å and all at 10.13 Å", "energy_meV_per_magnetic_atom": -3.3}, {"order": "spins opposed in half of the Fe–Fe pairs at 3.14 Å, all at 5.27 Å, none at 6.09 Å and all at 10.13 Å", "energy_meV_per_magnetic_atom": -3.2}, {"order": "parallel spins", "energy_meV_per_magnetic_atom": 0}, {"order": "spins opposed in all of the Fe–Fe pairs at 3.14 Å, none at 5.27 Å, none at 6.09 Å and none at 10.13 Å", "energy_meV_per_magnetic_atom": 54}]}, "ground_state": {"method": "r²SCAN", "program": "dft", "energy_above_hull_meV_per_atom": 27}, "notes_on_the_results": {"notes": ["By their coarse meshes of k-points, the list's energies can be several meV off.", "Spins are opposed in half of the Fe–Fe pairs at 3.10 Å and in all at 3.93 Å. The spins form (110) layers 1.7 to 2.0 Å apart, two up and two down.", "This is the lowest state found from 16 collinear starts. The list's distances and energies, per Fe, are from rougher runs with fewer k-points, on the structure relaxed from parallel spins. With the two compared states relaxed and with the full k-points, this state lies 31 meV per Fe below parallel spins. The order that is lowest in the list ends 0.3 meV per Fe above this one. The list leaves out further states, from −1.1 up.", "By our own fit to the orders' energies, the couplings compete. So a non-collinear order, which this search leaves out, may be lower.", "This order ends lower than in the list, after a relaxation that strains the crystal by up to 1.5% and shifts atoms by up to 0.06 Å."]}}